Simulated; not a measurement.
{"formula": "Bi4O7", "space_group": "P-1", "property": "pair of antisites", "of": {"defect": "Bi and O on each other's sites", "charge": 0}, "method": {"name": "r²SCAN supercell, relaxed in a fixed cell", "program": "dft", "known_error": "It wasn't checked against measurement; in seven tests a larger cell changed it by up to 0.34 eV, and may change it by more where the two atoms aren't neighbours or leave their sites."}, "notes": ["Only the neutral defect was calculated, though in a crystal with a gap a charged one may cost less.", "An element's sites are numbered in the order in which the structure lists them.", "The values leave out spin–orbit coupling.", "The remaining notes are on the crystal's structure and ground state.", "The gap in r²SCAN is typically 20 to 30% too narrow, by our tests."], "values": {"energy_to_exchange_two_nearby_atoms_eV": null}, "structure": {"cell": {"a": 6.77, "b": 7.01, "c": 7.816, "alpha": 72.7, "beta": 88.79, "gamma": 76.6}, "sites": [["Bi", "1a", 0, 0, 0], ["Bi", "1b", 0, 0, 0.5], ["Bi", "2i", 0.2635, 0.4889, 0.3809], ["Bi", "2i", 0.2737, 0.5203, 0.8749], ["Bi", "2i", 0.4842, 0.0067, 0.7586], ["O", "2i", 0.1115, 0.9113, 0.7733], ["O", "2i", 0.102, 0.6819, 0.535], ["O", "2i", 0.1068, 0.6836, 0.1302], ["O", "2i", 0.2859, 0.0462, 0.4371], ["O", "2i", 0.2842, 0.0677, 0.0237], ["O", "2i", 0.4758, 0.376, 0.6905], ["O", "2i", 0.4739, 0.3386, 0.132]], "relaxed_in": "r²SCAN", "starting_structure": "a measured one from the Crystallography Open Database"}, "ground_state": {"method": "r²SCAN", "program": "dft", "energy_above_hull_meV_per_atom": 0, "magnetic_order": "none"}, "notes_on_the_results": {"notes": ["Its energy isn't settled. Of the 14 atoms over 5.3 Å away, it moves 2 by more than the 0.5 Å that is allowed. The largest such move is O's 0.75 Å, so the supercell may be too small for it, or the crystal unstable. In a supercell of 66 atoms that repeats every 10.2 Å, the calculation gave 3.78 eV for the exchange of Bi1–O4 (4.72 Å). A lone swap's energy in this crystal may be very different, so nothing here counts as a value. A learned potential (PET-OMat) gave DFT its first guess."]}, "run_times": {"this_property": ["The learned potential PET-OMat, relaxations of a supercell with an antisite pair, 2 runs (66 atoms): 2.7 min (42 defect positions) and 5.8 min (53 defect positions) on 16 vCPUs.", "r²SCAN relaxation in a fixed cell, 46 runs (66 atoms, 8 k-points): from 1.7 min (3 steps) to 30 min (47 steps) on 16 vCPUs (AMD EPYC), summing to 10 h.", "r²SCAN single point, 89 runs: from 10 s (22 atoms, 54 k-points) to 3.4 min (66 atoms, 8 k-points, spin-polarised) on 16 vCPUs (AMD EPYC), summing to 2.2 h.", "r²SCAN single point (22 atoms, 24 k-points): 10 s on 4 vCPUs (AMD EPYC).", "r²SCAN relaxation in a fixed cell, unconverged, 5 runs (66 atoms, 8 k-points, 60 steps): 16 to 30 min each on 16 vCPUs (AMD EPYC), summing to 1.7 h.", "Together these used 227 vCPU-hours.", "Its runs, timed or not, include those on the perfect crystal."]}}